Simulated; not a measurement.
{"formula": "W3Al", "space_group": "Pm-3n", "property": "orbital make-up of the electronic states", "method": {"name": "r²SCAN, with Löwdin's projections of the states", "program": "our DFT code", "known_error": "In our tests on 61 crystals, our DFT code and VASP agreed within 0.05 eV on a centre and 1 point on a share nine times in ten, but another choice of orbitals often changes a share by 10 to 60% of itself, and typically moves a centre by 0.1 eV, or by 0.3 for an early metal's d and 0.7 for a metal's p."}, "notes": ["Our DFT code projects the states on free atoms' orbitals, made orthogonal by Löwdin's method, and our own script averages over energy, so counts and shares are approximate.", "A shell's centre is the mean energy of the middle 80% of its filled states, over all its element's atoms, and its marks are the means around their 10% and 90% points. Its count includes its share of the bonds, so a formally empty shell has one too.", "Energies are from the Fermi level, and states are counted down to −17 eV. A shell may have gaps between its marks, so its centre is a mean and needn't be a level. Weight in a distant band can pull a mark far out, and the centre too.", "Densities of states are of both spins, and are converged to about 5%, except beside narrow peaks and in dips. Those at the Fermi level are averaged over about 0.1 eV, so beside a steep edge they take in its tail.", "The rest of the states lies in shells that aren't named, such as most elements' outer s, or in no orbital, as between the atoms. Most metals' empty p shells aren't projected on, so their neighbours' counts and shares take in part of that weight.", "These states are calculated without spin–orbit coupling, which would split W 5d."], "structure": {"cell": {"a": 4.972}, "sites": [["W", "6c", 0.25, 0, 0.5], ["Al", "2a", 0, 0, 0]], "relaxed_in": "r²SCAN", "starting_structure": "a calculated one from the Alexandria database"}, "values": {"filled_shells": {"W 5d": {"electrons_per_atom": 5.0, "centre_eV": -3.01, "lower_mark_eV": -5.5, "upper_mark_eV": -1.1}, "Al 3p": {"electrons_per_atom": 2.4, "centre_eV": -3.86, "lower_mark_eV": -6.8, "upper_mark_eV": -1.4}}, "states_at_the_fermi_level_per_eV_per_atom": 0.39, "mean_states_per_eV_per_atom_in_ranges_from_the_fermi_level": {"−1.5 to 0 eV": 0.62, "−0.3 to 0 eV": 0.37, "0 to 0.3 eV": 0.43, "0 to 1.5 eV": 0.45}, "shares_at_the_fermi_level_percent": {"W 5d": 85, "Al 3p": 8, "the rest": 7}, "states_at_the_fermi_level_per_eV_per_atom_of_its_element": {"W 5d": 0.44, "Al 3p": 0.13}}, "ground_state": {"method": "r²SCAN", "program": "our DFT code", "energy_above_hull_meV_per_atom": 0, "magnetic_order": "none"}, "notes_on_the_results": {"notes": ["Within 1.5 eV of the Fermi level the density of states, per eV and atom and averaged over about 0.1 eV, is highest (1.74) at −1.30 eV. It stays above half of that from −1.53 to −1.07 eV. Within 1.5 eV of the Fermi level it is lowest (0.19) at −0.70 eV."]}, "run_times": {"this_property": ["Our DFT code, r²SCAN single point with density of states (8 atoms, 7×7×7 k-mesh, 13×13×13 k-mesh for the density of states): 11 s on 4 vCPUs (AMD EPYC)."]}}